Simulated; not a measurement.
{"formula": "Ti2CN", "space_group": "P4/mmm", "property": "Raman spectrum", "method": {"name": "harmonic modes at Γ, from force constants by perturbation theory in r²SCAN", "program": "The DFT code, with our own scripts for the modes and their symmetries", "known_error": "In our tests on 8 metals, half of 23 measured Raman lines were met within 2.1%, but three were 13 to 15% off."}, "notes": ["The k-points can move a metal's low modes far: in our tests a denser mesh raised one by half in one metal, and made a large imaginary one real in another."], "caution": "The crystal's structure or ground state is in some doubt; see the notes after the results.", "values": {"lines_allowed_by_symmetry": 0, "strongest_line_cm-1": null, "strongest_line_percent_of_area": null, "strongest_line_efficiency_1e-9_per_cm_per_sr": 0, "total_efficiency_1e-9_per_cm_per_sr": 0, "lines": [], "optical_modes_by_where_symmetry_allows_them": {"infrared": "3A2u + 3Eu"}}, "structure": {"cell": {"a": 3.025, "c": 4.275}, "sites": [["Ti", "1a", 0, 0, 0], ["Ti", "1d", 0.5, 0.5, 0.5], ["C", "1b", 0, 0, 0.5], ["N", "1c", 0.5, 0.5, 0]], "relaxed_in": "r²SCAN", "starting_structure": "an ordered model of a disordered alloy, made by putting other elements into a structure from the Materials Project or the Crystallography Open Database and relaxing it with the learned potential PET-OMat"}, "ground_state": {"method": "r²SCAN", "program": "dft", "energy_above_hull_meV_per_atom": 6, "magnetic_order": "none"}, "notes_on_the_results": {"notes": ["There is no first-order Raman line. Weaker scattering by pairs of phonons isn't calculated.", "A separate calculation of its harmonic spectrum, by frozen waves, found no imaginary mode at its own wavevectors.", "The remaining notes are on the crystal's structure and ground state.", "The crystal lies 6 meV per atom above another structure of this formula, one from our own calculations in space group I4_1/amd."]}, "run_times": {"this_property": ["r²SCAN DFPT Γ-point phonons with their ground state (4 atoms, 4,950 k-points): 2.0 min on 16 vCPUs (AMD EPYC)."]}}